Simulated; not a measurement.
{"formula": "AgAlO2", "space_group": "R-3m", "property": "point defect", "of": {"defect": "O vacancy"}, "method": {"name": "r²SCAN supercell at one k-point, searched from several starting structures in PBEsol, corrected for its size, and set against HSE06's band edges", "program": "VASP 6.6.1, with our DFT code for the band edges and the permittivity, and pydefect 0.10.1 for the correction", "known_error": "Seven anion vacancies' levels were 0.6 eV from measured ones on average; formation energies were 0.5 eV off for Schottky and Frenkel pairs, nearly all in halides, and a like calculation of neutral oxygen vacancies was 0.8 eV off."}, "notes": ["Charges from +2 to 0 were calculated, in a supercell of 72 atoms whose images lie 9.5 Å apart. There, at one mean-value k-point, away from Γ, VASP relaxed seven defect structures with PBEsol, and then, with r²SCAN, the best at each charge that the defect held. A relaxation stops, often at its first step in the second functional, once it is predicted to gain under 4 meV more in the first or 8 meV in the second, and that gain is counted. One that runs out of steps may have up to 50 meV left. The size correction (after Kumagai and Oba) uses a static permittivity of 8.1 to 11.0 by axis.", "The remaining notes are on the crystal's structure and ground state.", "r²SCAN puts Cu's and Ag's filled d levels too high, so such a compound's gap is typically 0.8 to 1.5 eV too narrow, and can close."], "caution": "Some of these results are doubtful; see the notes after them.", "structure": {"cell": {"a": 2.88, "c": 18.39}, "sites": [["Ag", "3a", 0, 0, 0], ["Al", "3b", 0, 0, 0.5], ["O", "6c", 0, 0, 0.1148]], "relaxed_in": "r²SCAN", "starting_structure": "a calculated one from the Materials Cloud three-dimensional crystals database, as copied in the data set Massive Atomic Diversity"}, "values": {"host_band_gap_eV": 2.8, "stable_charges": [2, 1, 0], "further_charges_may_be_stable": true, "transition_levels": [{"charges": "+2/+1", "above_valence_band_eV": 1.09, "below_conduction_band_eV": 1.71}, {"charges": "+1/0", "above_valence_band_eV": 1.63, "below_conduction_band_eV": 1.17}], "formation_energy_with_fermi_level_at_valence_band_top_eV": {"+2": 1.31, "+1": 2.4, "0": 4.03}, "formation_energy_with_fermi_level_in_mid_gap_eV": 3.8, "growth_for_these_energies": {"chemical_potentials_from_elements_at_0_K_eV": {"O": -0.91}, "in_equilibrium_with": ["elemental Ag", "solid Al₂O₃ from the Materials Project"]}, "unpaired_electrons": {"+2": 0, "+1": 1, "0": 0}, "capture_of_a_carrier": {"charge_before": 0, "captures": "hole", "zero_phonon_line_eV": 1.63, "relaxation_energy_eV": 0.49, "mean_phonon_energy_meV": 43, "huang_rhys_factor": 11.4, "classical_barrier_to_nonradiative_capture_eV": 0.66, "emission_peak_if_radiative_eV": 1.14, "emission_width_at_300_K_eV": 0.41}}, "ground_state": {"method": "r²SCAN", "program": "our DFT code", "energy_above_hull_meV_per_atom": 0, "magnetic_order": "none"}, "notes_on_the_results": {"notes": ["Aligned by the mean electrostatic potential, HSE06's valence-band top lies 0.72 eV below r²SCAN's, and its conduction-band bottom 0.23 eV above r²SCAN's, whose gap is 1.86 eV with the supercell's settings. Unless it is said below, a deep level stays put while those edges move, so its depth changes by that edge's shift.", "At a charge of +2, its 3 nearest Al (at first 1.92 Å away) move about 0.25 Å outwards, and its nearest Ag (at first 2.11 Å away) moves about 0.05 Å inwards. At a charge of +1, with one unpaired electron, its 3 nearest Al (at first 1.92 Å away) move about 0.2 Å outwards, and its nearest Ag (at first 2.11 Å away) moves about 0.2 Å inwards. At a charge of 0, its 3 nearest Al (at first 1.92 Å away) move about 0.1 Å outwards, and its nearest Ag (at first 2.11 Å away) moves about 0.55 Å inwards.", "By these energies the crystal can't form from O₂ at 1000 K and 1 bar (−1.10 eV for O), so the growth that needs the least of that gas is taken, whether or not it is the best.", "At a charge of 0 the defect can capture a hole from the valence-band top, which frees 1.63 eV. The atoms then move, by 4.1 amu^½ Å in mass-weighted distance, and give 0.49 eV to phonons, so the emission peaks at 1.14 eV. Of that relaxation, 0.18 eV is the correction for the cell's size, mostly for the ions' polarisation beyond it. The motion and its forces are only those within the cell. By the forces that set off that motion, the phonons' mean energy is 43 meV, and so the Huang–Rhys factor is 11. That makes the band 0.34 eV wide at half its height in the cold, and 0.41 eV at 300 K. The two states' parabolas cross 0.66 eV up, which is the classical barrier to capture without light. Any error in HSE06's gap passes into these energies. Stiff modes rule the phonons' mean energy, so the Huang–Rhys factor is a lower bound. In our tests in GaN, this method's emission peaks were 0.15 to 0.9 eV too low.", "No run was made at a negative charge, since the search stops where PBEsol shows no level of the defect's own for more electrons, so such a state isn't ruled out.", "HSE06 often makes so wide a gap too narrow, by a few tenths of an eV or, in the widest, by over 2 eV, so levels may lie further from one edge or both than is given, and one just inside the true gap may be missed. The edges' error also passes into the formation energies of charged states, and of those with a shallow or localised carrier."]}, "run_times": {"this_property": ["Our DFT code, r²SCAN single point (4 atoms, 256 k-points): 3 s on 4 vCPUs (AMD EPYC).", "Our DFT code, HSE06 single point with band energies (4 atoms, 256 k-points, bands at 2 k-points): 15 s on 16 vCPUs (AMD EPYC).", "Our DFT code, r²SCAN single point with band energies (4 atoms, 400 k-points, bands at 4 k-points): 5 s on 4 vCPUs (AMD EPYC).", "Our DFT code, r²SCAN DFPT Γ-point phonons, permittivity and Born charges with their ground state (4 atoms, 256 k-points, 256-point k-mesh for the density and further k-points of its own for the field's response): 12 s on 4 vCPUs (AMD EPYC).", "pydefect, finite-size charge corrections, 8 runs: 2 s each on 4 vCPUs (AMD EPYC), summing to 16 s.", "Its runs, timed or not, include those on the perfect crystal, and any on an element, but not those behind its hull of competing phases."]}}